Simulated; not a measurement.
{"series": "The residual resistivity of metals with Mg on sites of the host, about 12 for each 100 of all the crystal's sites", "what_changes": "the host", "about": "These values are gathered from the members' own records, and the series may have further members that aren't given here. A pair of members is compared in the methods that have both. The methods disagree on it if two put it in opposite orders, each by more than any stated margin, and it's otherwise too close to tell if one is within that margin. Signs are counted likewise. A percentage is null where the mean size is within the margin. Agreement between methods doesn't show that they're right.", "quantities": [{"quantity": "the residual resistivity, in µΩ·cm", "methods_and_checks": ["The Kubo–Greenwood formula on plane-wave DFT in VASP, with our own extrapolation from an added scattering rate η to none, in three random supercells of about 200 sites, with their atoms at rest after relaxations by a learned potential and then PBEsol. The cells' scatter leaves a value unsure by several per cent or more, in all the methods alike, so close members' order is unsure. We didn't calculate whether a crystal would hold so much disorder. We compared about 680 of our results with about 3 defects for each 100 sites, in PBEsol, with the dilute limit by another method and program, which they needn't match exactly. In hosts with ample carriers, about 530 defects with no spin gave a median of 0.99 times that limit, with four fifths between 0.78 and 1.22 times, and all between 0.3 and 2.5. Another 70 weak scatterers, whose limit is under 5 µΩ·cm, gave 0.8 to 2.3 times, and 34 that were run with spin 0.2 to 1.9. In semimetals and other hosts with few carriers, 46 gave 0.1 to 3.3 times. That leaves out the cases that we call unresolved and ten whose guests lay in another place, and no larger amount was compared. The functionals share these errors, so their spread is no bound on them. This method narrowly passed its lab check on crystals. r²SCAN (or PBEsol, for three with moments) was off by a factor of 1.32 on average, where our limit for passing is 1.35, against the measured residual resistivities of 21 crystals with 2 to 26% of vacancies or solutes. It gave 0.6 to 1.3 times the measured value, but 3.5 times for one nitride whose perfect crystal is unstable. It put in the right order all ten pairs that differ only in amount, and whose measured values differ by over 20%. None had interstitials or exchanged atoms, and none was of NiAl, TiN, Ru, Mo, Rh or Ir."], "members": [{"member": "Cu (fcc), with 12.0 for each 100 of all its sites", "r²SCAN": 6.5, "PBEsol": 6.2, "LDA": 6.0}, {"member": "Al (fcc), with 12.0 for each 100 of all its sites", "r²SCAN": 4.2, "PBEsol": 4.4, "LDA": 4.4}, {"member": "Ir (fcc), with 12.0 for each 100 of all its sites", "note": "Spin–orbit coupling, which these values lack, raised the resistivity of a lone defect of their sort by 16% in our other runs.", "r²SCAN": 54.2, "PBEsol": 53.5, "LDA": 52.6}, {"member": "Rh (fcc), with 12.0 for each 100 of all its sites", "r²SCAN": 41.0, "PBEsol": 40.3, "LDA": 40.1}, {"member": "Ru (hcp), with 12.0 for each 100 of all its sites", "r²SCAN": 66.0, "PBEsol": 65.4, "LDA": 64.8}, {"member": "Ta (bcc), with 12.0 for each 100 of all its sites", "r²SCAN": 60.5, "PBEsol": 57.1, "LDA": 55.4}, {"member": "W (bcc), with 12.0 for each 100 of all its sites", "note": "Spin–orbit coupling, which these values lack, raised the resistivity of a lone defect of their sort by 50% in our other runs.", "r²SCAN": 78.5, "PBEsol": 76.7, "LDA": 77.3}], "agreement": {"margin": 2.0, "all methods": {"on_each_member's_sign": {"agree": 7, "disagree": 0}, "on_each_pair's_order": {"agree": 20, "disagree": 0, "too_close_to_tell": 1}}, "PBEsol against r²SCAN": {"on_each_member's_sign": {"agree": 7, "disagree": 0}, "on_each_pair's_order": {"agree": 20, "disagree": 0, "too_close_to_tell": 1}, "mean_difference": -1.04, "mean_absolute_difference_as_percent_of_the_mean_size": 2.5, "mean_absolute_difference_in_changes_between_members_as_percent_of_their_mean_size": 3.8}, "LDA against r²SCAN": {"on_each_member's_sign": {"agree": 7, "disagree": 0}, "on_each_pair's_order": {"agree": 20, "disagree": 0, "too_close_to_tell": 1}, "mean_difference": -1.47, "mean_absolute_difference_as_percent_of_the_mean_size": 3.4, "mean_absolute_difference_in_changes_between_members_as_percent_of_their_mean_size": 5.1}}}]}